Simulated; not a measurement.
{"layers_of": "NiCp", "formula": "NiC5H5", "series": "Only the coverage changes.", "abbreviations": {"Cp": "cyclopentadienyl, C5H5"}, "face": "Ni(111)", "about": "Part of a network of reactions for the thermal atomic layer deposition of Ni on itself. The slab was cut from the crystal at rev-vdW-DF2's lattice (a = 3.497 Å), and is 6.1 Å thick, with its lowest 50% of atoms held. It's a magnet in rev-vdW-DF2, with up to 0.7 μB on an atom, and the learned potentials that proposed its structures take no spin. In rev-vdW-DF2's tests of this slab with Cl, CO and an adatom, a finer k-mesh than the energies' moved an energy of adsorption by up to 0.01 eV (0.8%), a wider cell (where the site was the same) by 0.007 eV (0.4%), and more held layers by 0.01 eV (0.6%), where the percentages are of those energies' mean size. r²SCAN+rVV10 makes the clean slab a stronger magnet than rev-vdW-DF2 does (0.81 μB an atom against 0.65), and can stand apart on it: counted from CH₄ and H₂, it puts a C atom 0.48 eV higher, against at most 0.13 on the pure metals without spin.", "method": "Plane-wave PAW DFT in our DFT code. rev-vdW-DF2 made the structures and vibrations, from starts that learned potentials proposed, and r²SCAN+rVV10, optB88-vdW and RPBE are single points on those structures. optB88-vdW is close kin to rev-vdW-DF2, so their agreement shows little. RPBE has no dispersion, so it binds large fragments too weakly, to the slab and to each other. A star marks what is adsorbed. Energies are electronic, with no zero-point energy unless they say so. PET-MAD ran with D3 dispersion. The slab is Ni100, with its lowest 50 atoms held, in a cell of 1.32 nm² by 25 Å, with a dipole correction. Its k-mesh is 2×2 shifted for structures and 2×2 shifted for energies, which are extrapolated from a Gaussian smearing of 0.2 eV. Each energy had a search for lower electronic states. rev-vdW-DF2's also tested for a magnet, and the other methods have spin only where it found one. Each layer is the lowest that was found with every copy whole and touching the slab, and with no atom of the slab over about 1.8 Å from its site. It has to repeat with the cell, so an order that doesn't fit is missed. Copies may not come within bonding distance, of about 1.25 single bonds, except by metal, Si or B atoms, or as bare P. Nothing here tests a layer against breaking up, or against a compound of the film. The cell holds only a few copies, and some counts can't pack evenly in it. So where the binding jumps, and by how much, depends on the cell as well as on the ligand. ", "known_errors": ["Against 9 binding energies of H, O and small molecules on Ru, Rh and Ir, derived from measurements, the mean absolute error was 0.33 eV (29% of the mean size) in rev-vdW-DF2, 0.49 (43%) in r²SCAN+rVV10, 0.33 (29%) in optB88-vdW and 0.29 (25%) in RPBE. In rev-vdW-DF2, all of them were too strong. RPBE's error is mostly that of NH₃ and two alkanes, which it binds too weakly or not at all. In rev-vdW-DF2, 7 differences between them of over 0.2 eV (0.61 on average) were 25% off, and 100% had the right sign. So rev-vdW-DF2 missed our pass mark (0.2 eV and 25%, with differences under 50% off and 85% right in sign). Trends between faces are barely tested. No measured case had a halogen, a precursor or a large ligand, or was on Mo or a compound.", "Against the 7 densest layers seen in vacuum on Ru and Rh, the mean absolute error was 0.10 of a layer (17% of the mean size) in rev-vdW-DF2, 0.14 (23%) in r²SCAN+rVV10, 0.10 (17%) in optB88-vdW and 0.08 (14%) in RPBE. Ours end where one more molecule binds by under 30 kT, partly at assumed temperatures, and Cl's and Br's were 56% and 31% too dense in rev-vdW-DF2, though slow sticking may limit the measured ones. Against 2 measured falls of binding with coverage on Ru, the mean absolute error was 0.18 eV (41% of the mean size) in rev-vdW-DF2, 0.15 (34%) in r²SCAN+rVV10, 0.18 (40%) in optB88-vdW and 0.07 (16%) in RPBE. So rev-vdW-DF2 met our pass mark (20% in the layers, and 0.2 eV and 50% in the falls). No measured case was of a large ligand, or on Mo or a compound.", "For 42 random fragments and faces, a search twice as long from another seed differed by 0.010 eV a copy on average over 216 counts (4% of their mean change with coverage), and 0.24 at worst, where no atom of the slab had moved by over 0.8 Å. Where one had, it was 0.037 eV a copy on average over 69 counts (11% of their mean change with coverage), and 0.23 at worst.", "In 54 random cases with no spin in the narrower cells, VASP's r²SCAN+rVV10 gave the changes in a copy's mean energy with coverage within 0.011 eV of this program's on average (2.4% of their mean size), and 0.05 eV at worst."], "search": "At each count the learned potential PET-MAD began 64 to 96 relaxations, of ordered and random arrangements and of changes to the lowest. Another learned potential also ranked the lowest, with short anneals. DFT relaxed up to 5 of each count, and a lower one may exist.", "reaction": "Ni(solid) + 5 CH4(g) → Ni(Cp)* + 7.5 H2(g)", "how_to_read": "A further copy's energy is the mean for those added since the row before. Structures have z from the clean slab's highest atom, and leave out H. Distances between copies leave out H.", "clean_face_in_rev-vdW-DF2": {"sides_Å": [[12.36, 0.0], [-6.18, 10.71]], "repeats_of_its_smallest_cell": 25, "work_function_eV": 5.34, "highest_atoms_Å": "Ni 1.24 0.71 -2.00; Ni 0.00 2.85 -2.00; Ni -1.23 5.00 -2.00; Ni -2.47 7.14 -2.00; Ni -3.71 9.28 -2.00; Ni 3.71 0.71 -2.00; Ni 2.47 2.85 -2.00; Ni 1.24 5.00 -2.00; Ni 0.00 7.14 -2.00; Ni -1.24 9.28 -2.00; Ni 6.18 0.71 -2.00; Ni 4.95 2.85 -2.00; Ni 3.71 5.00 -2.00; Ni 2.47 7.14 -2.00; Ni 1.24 9.28 -2.00; Ni 8.66 0.71 -2.00; Ni 7.42 2.85 -2.00; Ni 6.18 5.00 -2.00; Ni 4.95 7.14 -2.00; Ni 3.71 9.28 -2.00; Ni 11.13 0.71 -2.00; Ni 9.89 2.85 -2.00; Ni 8.66 5.00 -2.00; Ni 7.42 7.14 -2.00; Ni 6.18 9.28 -2.00; Ni 0.00 0.00 0.00; Ni -1.24 2.14 0.00; Ni -2.48 4.28 0.00; Ni -3.71 6.43 0.00; Ni -4.95 8.57 0.00; Ni 2.47 0.00 0.00; Ni 1.23 2.14 0.00; Ni 0.00 4.28 0.00; Ni -1.24 6.43 0.00; Ni -2.47 8.57 0.00; Ni 4.94 0.00 0.00; Ni 3.71 2.14 0.00; Ni 2.47 4.28 0.00; Ni 1.23 6.43 0.00; Ni 0.00 8.57 0.00; Ni 7.42 0.00 0.00; Ni 6.18 2.14 0.00; Ni 4.94 4.28 0.00; Ni 3.71 6.43 0.00; Ni 2.47 8.57 0.00; Ni 9.89 0.00 0.00; Ni 8.65 2.14 0.00; Ni 7.42 4.28 0.00; Ni 6.18 6.43 0.00; Ni 4.94 8.57 0.00"}, "layers": [{"copies": 1, "per_nm²": 0.8, "each_further_copy_eV": {"r²SCAN+rVV10": 5.81, "optB88-vdW": 5.13, "RPBE": 6.38, "signs": "agree"}, "in_rev-vdW-DF2": {"copies_by_their_bonds": {"Ni to 3 Ni": 1}, "bonds_to_the_slab_Å": {"Ni–Ni": "2.32 to 2.33"}, "mean_bader_charge_e": 0.19, "work_function_eV": 4.76, "moment_of_the_cell_μB": {"clean": 64.57, "with_it": 64.56}, "largest_move_of_a_slab_atom_Å": 0.03, "structure_Å": "Ni 3.72 7.85 1.81; C 3.31 9.00 3.52; C 2.51 7.81 3.53; C 3.39 6.68 3.52; C 4.74 7.18 3.52; C 4.68 8.61 3.52"}}, {"copies": 2, "per_nm²": 1.5, "each_further_copy_eV": {"rev-vdW-DF2": 5.01, "r²SCAN+rVV10": 5.62, "optB88-vdW": 5.12, "RPBE": 7.19, "range": "2.18 eV, 38% of their mean size (0.61 eV without RPBE)", "signs": "agree"}, "mean_of_all_copies_eV": {"rev-vdW-DF2": 5.1, "r²SCAN+rVV10": 5.72, "optB88-vdW": 5.13, "RPBE": 6.79}, "in_rev-vdW-DF2": {"copies_by_their_bonds": {"C to 1 Ni (×5); Ni to 3 Ni": 1, "Ni to 3 Ni": 1}, "bonds_to_the_slab_Å": {"C–Ni": "1.98 to 2.15", "Ni–Ni": "2.33 to 2.41"}, "to_the_nearest_other_copy_Å": "2.35", "contacts_of_bonding_length_between_copies": {"C–Ni": 1, "Ni–Ni": 1}, "mean_bader_charge_e": -0.12, "work_function_eV": 4.18, "moment_of_the_cell_μB": {"clean": 64.57, "with_it": 63.59}, "largest_move_of_a_slab_atom_Å": 0.14, "structure_Å": "Ni 0.05 1.33 1.93; C -2.47 4.94 2.01; C -2.39 3.50 1.98; C -0.96 3.09 2.04; C -0.19 4.36 2.01; C -1.12 5.49 1.99; Ni -4.94 9.92 1.85; C -5.19 8.65 3.52; C -3.82 9.03 3.37; C -3.74 10.45 3.49; C -5.07 10.96 3.73; C -5.96 9.82 3.75"}}, {"copies": 3, "per_nm²": 2.3, "each_further_copy_eV": {"rev-vdW-DF2": 5.34, "r²SCAN+rVV10": 5.91, "optB88-vdW": 5.33, "RPBE": 7.21, "range": "1.88 eV, 32% of their mean size (0.58 eV without RPBE)", "signs": "agree"}, "mean_of_all_copies_eV": {"r²SCAN+rVV10": 5.78, "optB88-vdW": 5.19, "RPBE": 6.93}, "in_rev-vdW-DF2": {"copies_by_their_bonds": {"C to 1 Ni; C to 2 Ni; Ni to 3 Ni": 1, "C to 1 Ni (×2); C to 2 Ni; Ni to 4 Ni": 1, "Ni to 3 Ni": 1}, "bonds_to_the_slab_Å": {"C–Ni": "2.04 to 2.23", "Ni–Ni": "2.30 to 2.71"}, "to_the_nearest_other_copy_Å": "2.00 to 2.48", "contacts_of_bonding_length_between_copies": {"Ni–Ni": 2, "C–Ni": 1}, "mean_bader_charge_e": -0.13, "work_function_eV": 3.96, "moment_of_the_cell_μB": {"clean": 64.57, "with_it": 63.36}, "largest_move_of_a_slab_atom_Å": 0.28, "structure_Å": "Ni -0.03 2.47 1.87; C -2.61 4.72 2.26; C -2.32 3.65 3.20; C -0.88 3.56 3.34; C -0.26 4.51 2.45; C -1.34 5.30 1.81; Ni 9.84 2.16 1.89; C 10.02 -0.57 2.31; C 9.75 0.61 3.12; C 8.37 0.97 2.94; C 7.72 -0.07 2.16; C 8.75 -1.05 1.80; Ni -4.14 11.82 1.87; C -2.76 10.84 3.16; C -2.63 12.26 3.32; C -3.89 12.76 3.77; C -4.80 11.66 3.88; C -4.09 10.47 3.50"}}, {"copies": 4, "per_nm²": 3.0, "each_further_copy_eV": {"rev-vdW-DF2": 5.04, "r²SCAN+rVV10": 5.65, "optB88-vdW": 4.87, "RPBE": 6.55, "range": "1.68 eV, 30% of their mean size (0.78 eV without RPBE)", "signs": "agree"}, "mean_of_all_copies_eV": {"rev-vdW-DF2": 5.14, "r²SCAN+rVV10": 5.75, "optB88-vdW": 5.11, "RPBE": 6.83}, "in_rev-vdW-DF2": {"copies_by_their_bonds": {"C to 1 Ni (×2); C to 2 Ni; Ni to 3 Ni": 2, "Ni to 3 Ni": 2}, "bonds_to_the_slab_Å": {"C–Ni": "2.05 to 2.23", "Ni–Ni": "2.29 to 2.47"}, "to_the_nearest_other_copy_Å": "2.49 to 3.91", "contacts_of_bonding_length_between_copies": {"Ni–Ni": 3}, "mean_bader_charge_e": -0.15, "work_function_eV": 4.01, "moment_of_the_cell_μB": {"clean": 64.57, "with_it": 64.11}, "largest_move_of_a_slab_atom_Å": 0.18, "structure_Å": "Ni 7.21 10.11 1.86; C 4.07 10.45 2.13; C 5.37 10.43 2.82; C 5.83 9.08 2.91; C 4.87 8.23 2.21; C 3.73 9.06 1.82; Ni 2.28 1.55 1.86; C 0.40 4.10 2.13; C 1.07 2.98 2.82; C 2.46 3.27 2.91; C 2.72 4.52 2.21; C 1.44 5.09 1.82; Ni -2.62 10.08 1.99; C -1.76 10.88 3.76; C -0.88 9.91 3.19; C -1.56 8.65 3.16; C -2.86 8.84 3.71; C -2.99 10.22 4.09; Ni 8.51 3.64 1.84; C 8.02 2.60 3.62; C 7.07 3.63 3.39; C 7.77 4.88 3.38; C 9.15 4.61 3.61; C 9.31 3.20 3.76"}}, {"copies": 5, "per_nm²": 3.8, "each_further_copy_eV": {"rev-vdW-DF2": 6.65, "r²SCAN+rVV10": 7.02, "optB88-vdW": 6.41, "RPBE": 8.14, "range": "1.73 eV, 25% of their mean size (0.61 eV without RPBE)", "signs": "agree"}, "mean_of_all_copies_eV": {"r²SCAN+rVV10": 6.0, "optB88-vdW": 5.37, "RPBE": 7.09}, "in_rev-vdW-DF2": {"copies_by_their_bonds": {"Ni to 3 Ni": 4, "C to 1 Ni (×2); C to 3 Ni; H to 1 Ni; Ni to 3 Ni": 1}, "bonds_to_the_slab_Å": {"C–Ni": "2.02 to 2.31", "H–Ni": "1.75", "Ni–Ni": "2.27 to 2.57"}, "to_the_nearest_other_copy_Å": "2.01 to 3.34", "contacts_of_bonding_length_between_copies": {"C–Ni": 3, "Ni–Ni": 2}, "mean_bader_charge_e": -0.04, "work_function_eV": 4.22, "moment_of_the_cell_μB": {"clean": 64.57, "with_it": 65.86}, "largest_move_of_a_slab_atom_Å": 0.18, "structure_Å": "Ni 3.86 5.16 2.08; C 3.44 1.87 2.25; C 3.93 2.61 3.38; C 3.15 3.83 3.50; C 2.18 3.87 2.43; C 2.26 2.58 1.69; Ni -3.69 8.79 1.84; C -4.06 7.51 3.48; C -2.71 7.98 3.54; C -2.74 9.40 3.65; C -4.11 9.81 3.65; C -4.93 8.64 3.55; Ni 10.81 3.27 1.86; C 9.46 2.46 3.24; C 10.64 1.65 3.23; C 11.73 2.46 3.64; C 11.24 3.78 3.90; C 9.83 3.78 3.67; Ni 5.27 3.13 1.98; C 5.33 5.81 4.40; C 5.82 4.71 5.12; C 6.55 3.89 4.25; C 6.49 4.44 2.93; C 5.68 5.68 3.04; Ni 2.34 7.34 1.92; C 2.92 8.35 3.74; C 2.23 7.13 4.04; C 0.92 7.22 3.49; C 0.79 8.49 2.86; C 2.03 9.19 3.02"}}, {"copies": 6, "per_nm²": 4.5, "each_further_copy_eV": {"rev-vdW-DF2": 6.77, "r²SCAN+rVV10": 7.33, "optB88-vdW": 6.99, "RPBE": 10.02, "range": "3.25 eV, 42% of their mean size (0.56 eV without RPBE)", "signs": "agree"}, "mean_of_all_copies_eV": {"rev-vdW-DF2": 5.67, "r²SCAN+rVV10": 6.22, "optB88-vdW": 5.64, "RPBE": 7.58}, "in_rev-vdW-DF2": {"copies_by_their_bonds": {"Ni to 3 Ni": 3, "C to 1 Ni (×2); C to 3 Ni; Ni to 3 Ni": 1, "C to 2 Ni; H to 1 Ni; Ni to 3 Ni": 1, "C to 1 Ni (×2); C to 3 Ni; H to 1 Ni; Ni to 3 Ni": 1}, "bonds_to_the_slab_Å": {"C–Ni": "1.99 to 2.34", "H–Ni": "1.64 to 1.79", "Ni–Ni": "2.32 to 2.71"}, "to_the_nearest_other_copy_Å": "2.00 to 3.05", "contacts_of_bonding_length_between_copies": {"C–Ni": 5, "Ni–Ni": 3}, "mean_bader_charge_e": -0.13, "work_function_eV": 3.94, "moment_of_the_cell_μB": {"clean": 64.57, "with_it": 64.3}, "largest_move_of_a_slab_atom_Å": 0.34, "structure_Å": "Ni 7.39 2.05 2.00; C 7.07 0.79 4.89; C 5.78 0.39 4.54; C 5.76 0.03 3.15; C 7.14 0.15 2.67; C 7.91 0.69 3.75; Ni 5.03 1.48 1.88; C 5.02 3.20 2.93; C 6.43 3.30 3.28; C 7.05 4.32 2.47; C 5.98 5.04 1.73; C 4.73 4.29 2.00; Ni -1.46 5.21 2.25; C -3.04 6.73 2.39; C -2.52 6.29 3.63; C -1.17 6.78 3.72; C -0.87 7.50 2.56; C -2.05 7.58 1.70; Ni -4.85 10.00 2.01; C -5.14 11.23 3.84; C -5.86 10.01 3.95; C -4.91 8.94 3.89; C -3.62 9.51 3.74; C -3.76 10.92 3.69; Ni -2.82 3.13 1.89; C 0.18 3.94 2.48; C -0.76 3.88 3.57; C -1.60 2.72 3.41; C -1.13 1.97 2.26; C 0.09 2.67 1.71; Ni 2.78 7.28 1.92; C 4.32 7.64 3.34; C 3.36 8.70 3.33; C 2.12 8.17 3.78; C 2.32 6.79 4.07; C 3.68 6.47 3.83"}}, {"copies": 7, "per_nm²": 5.3, "each_further_copy_eV": {"rev-vdW-DF2": 7.59, "r²SCAN+rVV10": 8.5, "optB88-vdW": 7.24, "RPBE": 9.11, "range": "1.87 eV, 23% of their mean size (1.26 eV without RPBE)", "signs": "agree"}, "mean_of_all_copies_eV": {"rev-vdW-DF2": 5.94, "r²SCAN+rVV10": 6.55, "optB88-vdW": 5.87, "RPBE": 7.8}, "in_rev-vdW-DF2": {"copies_by_their_bonds": {"Ni to 3 Ni": 5, "C to 1 Ni; C to 3 Ni; H to 1 Ni; Ni to 3 Ni": 1, "C to 1 Ni; C to 2 Ni; H to 1 Ni; Ni to 3 Ni": 1}, "bonds_to_the_slab_Å": {"C–Ni": "1.99 to 2.35", "H–Ni": "1.78", "Ni–Ni": "2.32 to 2.72"}, "to_the_nearest_other_copy_Å": "2.00 to 3.02", "contacts_of_bonding_length_between_copies": {"C–Ni": 5, "Ni–Ni": 4}, "mean_bader_charge_e": -0.08, "work_function_eV": 4.38, "moment_of_the_cell_μB": {"clean": 64.57, "with_it": 64.92}, "largest_move_of_a_slab_atom_Å": 0.19, "structure_Å": "Ni -3.91 9.33 1.89; C -4.70 10.69 4.44; C -4.92 9.49 3.68; C -3.84 8.58 3.99; C -3.01 9.23 4.94; C -3.54 10.51 5.20; Ni 6.28 4.95 2.02; C 7.74 4.69 3.69; C 7.09 4.30 4.91; C 6.50 3.06 4.73; C 6.72 2.62 3.37; C 7.60 3.62 2.76; Ni 2.93 11.09 2.08; C 4.17 10.22 3.63; C 4.90 11.05 2.75; C 4.42 12.39 2.90; C 3.43 12.38 3.93; C 3.28 11.05 4.37; Ni 3.84 4.78 2.10; C 5.83 6.82 2.57; C 4.93 6.11 3.46; C 3.57 6.43 3.14; C 3.58 7.33 2.01; C 4.98 7.64 1.68; Ni 5.19 2.76 2.03; C 3.26 1.69 2.22; C 3.81 2.33 3.39; C 3.11 3.58 3.57; C 2.14 3.74 2.52; C 2.12 2.49 1.73; Ni 1.00 9.54 2.02; C 0.49 7.80 3.19; C 1.18 8.73 4.01; C 0.43 9.95 4.03; C -0.72 9.77 3.22; C -0.69 8.44 2.69; Ni -1.21 5.07 1.88; C -1.33 4.75 3.89; C -0.21 4.04 4.50; C 0.35 4.84 5.48; C -0.41 6.05 5.57; C -1.44 5.99 4.64"}}], "denser_layers": "With 8 copies PET-MAD's relaxations left no such layer: a copy rose out of contact with the slab (13 starts); a copy broke up (13 starts); two copies came within bonding distance (6 starts). DFT didn't try that count. So the last row is where the search ended, and a real layer may saturate before or after it.", "doubts": ["Some of these results are doubtful; see the notes after them."], "notes_on_the_results": {"doubts": ["The layer of 3 changes the cell's moment by -1.2 μB in rev-vdW-DF2, but by +1.4 in r²SCAN+rVV10, so their magnetic states may differ.", "The layer of 4 changes the cell's moment by -0.5 μB in rev-vdW-DF2, but by +2.1 in r²SCAN+rVV10, so their magnetic states may differ.", "The layer of 5 changes the cell's moment by +1.3 μB in rev-vdW-DF2, but by +3.8 in r²SCAN+rVV10, so their magnetic states may differ.", "The layer of 6 changes the cell's moment by -0.3 μB in rev-vdW-DF2, but by +3.1 in r²SCAN+rVV10, so their magnetic states may differ.", "The layer of 7 changes the cell's moment by +0.4 μB in rev-vdW-DF2, but by +4.3 in r²SCAN+rVV10, so their magnetic states may differ."]}, "run_times": ["a search for a fragment's layers with the learned potential PET-MAD (199 atoms): 8,301 s on 16 vCPUs (AMD EPYC).", "anneals by molecular dynamics, and relaxations with a learned potential, and not DFT, 7 runs (111 to 177 atoms): 33 to 166 s each on one shared H100.", "relaxations with a learned potential, and not DFT, 7 runs (111 to 177 atoms): 1 to 3 s each on one shared H100.", "rev-vdW-DF2 relaxation of a slab in our DFT code, 31 runs (100 to 177 atoms): 441 to 3,928 s each on 16 vCPUs (AMD EPYC, Intel Xeon).", "rev-vdW-DF2 single point on a slab in our DFT code, with a search for lower electronic states, 9 runs (100 to 177 atoms): 331 to 1,088 s each on 16 vCPUs (AMD EPYC, Intel Xeon).", "r²SCAN+rVV10 single point on a slab in our DFT code, with a search for lower electronic states, 8 runs (100 to 177 atoms): 623 to 3,461 s each on 16 vCPUs (AMD EPYC, Intel Xeon).", "optB88-vdW single point on a slab in our DFT code, with a search for lower electronic states, 8 runs (100 to 177 atoms): 296 to 1,053 s each on 16 vCPUs (AMD EPYC, Intel Xeon).", "RPBE single point on a slab in our DFT code, with a search for lower electronic states, 8 runs (100 to 177 atoms): 249 to 563 s each on 16 vCPUs (AMD EPYC, Intel Xeon)."]}